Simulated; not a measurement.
{"formula": "BaNiAuGa2", "space_group": "P4/nmm", "property": "orbital make-up of the electronic states", "method": {"name": "r²SCAN, with Löwdin's projections of the states", "program": "our DFT code", "known_error": "In our tests on 61 crystals, our DFT code and VASP agreed within 0.05 eV on a centre and 1 point on a share nine times in ten, but another choice of orbitals often changes a share by 10 to 60% of itself, and typically moves a centre by 0.1 eV, or by 0.3 for an early metal's d and 0.7 for a metal's p."}, "notes": ["Our DFT code projects the states on free atoms' orbitals, made orthogonal by Löwdin's method, and our own script averages over energy, so counts and shares are approximate.", "A shell's centre is the mean energy of the middle 80% of its filled states, over all its element's atoms, and its marks are the means around their 10% and 90% points. Its count includes its share of the bonds, so a formally empty shell has one too.", "Energies are from the Fermi level, and states are counted down to −12 eV, or −17 for Ba 5p, Ga 4s and Ga 4p. A shell may have gaps between its marks, so its centre is a mean and needn't be a level. Weight in a distant band can pull a mark far out, and the centre too.", "Densities of states are of both spins, and are converged to about 5%, except beside narrow peaks and in dips. Those at the Fermi level are averaged over about 0.1 eV, so beside a steep edge they take in its tail.", "The rest of the states lies in shells that aren't named, such as most elements' outer s, or in no orbital, as between the atoms. Most metals' empty p shells aren't projected on, so their neighbours' counts and shares take in part of that weight.", "The empty d shell of Ba is projected on for the shares, and not for the counts.", "The d shell of Ba is wide enough to take in part of the neighbours' states, so its weight at the Fermi level can be too high.", "These states are calculated without spin–orbit coupling, which would split Au 5d and Ba 5p."], "structure": {"origin_choice": 2, "cell": {"a": 4.442, "c": 10.715}, "sites": [["Ba", "2c", 0.25, 0.25, 0.2359], ["Ni", "2a", 0.75, 0.25, 0], ["Au", "2c", 0.25, 0.25, 0.6346], ["Ga", "2b", 0.75, 0.25, 0.5], ["Ga", "2c", 0.25, 0.25, 0.9089]], "relaxed_in": "r²SCAN", "starting_structure": "a calculated one from the Open Quantum Materials Database"}, "values": {"filled_shells": {"Ba 5p": {"electrons_per_atom": 5.9, "centre_eV": -13.35, "lower_mark_eV": -13.5, "upper_mark_eV": -12.2}, "Ni 3d": {"electrons_per_atom": 8.9, "centre_eV": -1.64, "lower_mark_eV": -2.5, "upper_mark_eV": -0.8}, "Au 5d": {"electrons_per_atom": 9.6, "centre_eV": -4.92, "lower_mark_eV": -5.9, "upper_mark_eV": -3.9}, "Ga 4s": {"electrons_per_atom": 1.4, "centre_eV": -6.16, "lower_mark_eV": -8.6, "upper_mark_eV": -1.8}, "Ga 4p": {"electrons_per_atom": 2.4, "centre_eV": -2.74, "lower_mark_eV": -7.4, "upper_mark_eV": -0.3}}, "states_at_the_fermi_level_per_eV_per_atom": 0.52, "mean_states_per_eV_per_atom_in_ranges_from_the_fermi_level": {"−1.5 to 0 eV": 0.85, "−0.3 to 0 eV": 0.58, "0 to 0.3 eV": 0.46, "0 to 1.5 eV": 0.47}, "shares_at_the_fermi_level_percent": {"Ga 4p": 44, "Ni 3d": 22, "Ba 5d": 16, "Ga 4s": 5, "Au 5d": 5, "the rest": 9}, "states_at_the_fermi_level_per_eV_per_atom_of_its_element": {"Ba 5d": 0.41, "Ni 3d": 0.57, "Au 5d": 0.12, "Ga 4s": 0.063, "Ga 4p": 0.58}}, "ground_state": {"method": "r²SCAN", "program": "our DFT code", "energy_above_hull_meV_per_atom": 124, "magnetic_order": "none"}, "notes_on_the_results": {"notes": ["Within 1.5 eV of the Fermi level the density of states, per eV and atom and averaged over about 0.1 eV, is highest (2.12) at −1.45 eV. It stays above half of that from −2.23 to −1.18 eV, which reaches beyond those 1.5 eV. Within 1.5 eV of the Fermi level it is lowest (0.38) at +0.35 eV."]}, "run_times": {"this_property": ["Our DFT code, r²SCAN single point with density of states, 2 runs (10 atoms, 256 k-points, 1,350-point k-mesh for the density of states): 15 to 20 s each on 16 vCPUs (AMD EPYC).", "Of these, the runs added for the analysis of the shells (methods run: r²SCAN) used 4.0 vCPU-minutes.", "Of these, the runs added for the analysis of the Fermi level (methods run: r²SCAN) used 5.3 vCPU-minutes.", "A calculation may also rest on runs that weren't added for it."]}}